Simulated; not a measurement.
{"formula": "Ba3Pd6In5", "space_group": "Immm", "property": "relaxed structure and formation energy", "method": {"name": "r²SCAN", "program": "dft", "known_error": "On alloys and other crystals with few anions or none in our tests, it missed measured formation enthalpies by 0.05 eV per atom and volumes by 1.5% on average. Its competing phases and elements may have used any of our builds. Put on one zero, their energies agreed within 0.13 meV per atom in nine of ten, but about one magnetic run in fifty ended in another state."}, "notes": ["A learned potential took the relaxation's first steps, and DFT finished it. No distortion of lower symmetry was looked for, except any that an order of spins or orbitals brings, so the crystal may be unstable against one.", "The hull is built from a list of measured and predicted phases of these elements, in the same method. Most of those were relaxed by a learned potential and then loosely by DFT, which in a few left the potential's cell as it was.", "In our tests the cohesive energies of 22 transition metals missed by 0.4 eV per atom on average, and a compound carries its elements' errors in proportion.", "The states at the Fermi level are averaged over about 0.1 eV.", "A label such as Ba1 counts that element's sites, in the structure's order.", "The formation energy is relative to bcc Ba, fcc Pd (ferromagnetic in r²SCAN, unlike the real metal; the moments lower that metal by about 10 meV per Pd atom) and tetragonal In.", "Our list of phases has no other structure of this formula, so none was compared."], "structure": {"cell": {"a": 4.721, "b": 10.435, "c": 13.64}, "sites": [["Ba", "2a", 0, 0, 0], ["Ba", "4i", 0, 0, 0.3082], ["Pd", "4h", 0, 0.1857, 0.5], ["Pd", "8l", 0, 0.2814, 0.1135], ["In", "2d", 0.5, 0, 0.5], ["In", "8l", 0, 0.3263, 0.3247]], "relaxed_in": "r²SCAN", "before_relaxation": {"source": "a calculated one from the Alexandria database", "space_group": "Immm", "cell": {"a": 4.762, "b": 10.473, "c": 13.795}, "sites": [["Ba", "2a", 0, 0, 0], ["Ba", "4i", 0, 0, 0.3081], ["Pd", "4h", 0, 0.1873, 0.5], ["Pd", "8l", 0, 0.2812, 0.1148], ["In", "2d", 0.5, 0, 0.5], ["In", "8l", 0, 0.3293, 0.3259]]}}, "values": {"formation_energy_eV_per_atom": -0.651, "energy_above_hull_meV_per_atom": 49, "cohesive_energy_eV_per_atom": 3.7, "band_gap_eV": 0.0, "states_at_fermi_level_per_eV_per_atom": 0.48, "unenhanced_sommerfeld_coefficient_mJ_per_K2_per_mol_of_atoms": 1.13, "density_g_per_cm3": 8.03, "volume_Å3_per_atom": 24.0, "magnetic_order": "none", "dimensions_of_bonding": 3, "is_polar": false, "nearest_neighbours_Å": {"Pd–In": 2.75, "Ba–Pd": 3.26}, "neighbours": {"Ba1": "4 Pd at 3.32 Å, 8 In at 3.82 Å and 2 Ba at 4.20 Å [4 more Pd at 4.04 Å]", "Ba2": "6 Pd (2 at 3.26 and 4 at 3.45 Å), 8 In (2 at 3.41, 4 at 3.48 and 2 at 3.52 Å) and 1 Ba at 4.20 Å [2 more Pd at 3.96 Å]", "Pd1": "4 In (2 at 2.81 and 2 at 3.05 Å), 4 Pd at 2.84 Å and 2 Ba at 3.26 Å", "Pd2": "4 In (2 at 2.75, 1 at 2.76 and 1 at 2.92 Å), 3 Pd (2 at 2.84 and 1 at 3.10 Å) and 3 Ba (1 at 3.32 and 2 at 3.45 Å)", "In1": "8 Pd (4 at 2.76 and 4 at 3.05 Å) and 4 Ba at 3.52 Å", "In2": "4 Pd (2 at 2.75, 1 at 2.81 and 1 at 2.92 Å), 5 Ba (1 at 3.41, 2 at 3.48 and 2 at 3.82 Å) and 3 In (2 at 3.50 and 1 at 3.63 Å)"}, "lowest_mixture_of_other_formulas": [{"formula": "BaPd3In2", "space_group": "P6mm", "share_of_atoms": 0.643, "formation_energy_eV_per_atom": -0.707, "structure_is_from": "our own calculations"}, {"formula": "BaPdIn", "space_group": "C2/m", "share_of_atoms": 0.214, "formation_energy_eV_per_atom": -0.687, "structure_is_from": "Alexandria"}, {"formula": "BaPdIn2", "space_group": "Cmcm", "share_of_atoms": 0.143, "formation_energy_eV_per_atom": -0.685, "structure_is_from": "the Materials Project"}], "energy_above_that_mixture_meV_per_atom": 49}, "notes_on_the_results": {"notes": ["The relaxed crystal is itself among the listed phases, one from Alexandria.", "No lower state came from starting with parallel spins."]}, "run_times": {"relaxation_and_ground_state": ["The learned potential PET-MAD, first guess at the structure, which DFT may not use (14 atoms): 11 s on 4 vCPUs (Intel Xeon).", "r²SCAN single point, 4 runs (14 atoms): from 17 s (96 k-points, light settings) to 30 s (96 k-points, spin-polarised, light settings) on 4 vCPUs (AMD EPYC), summing to 99 s.", "r²SCAN single point (14 atoms, 288 k-points): 13 s on 16 vCPUs (AMD EPYC).", "r²SCAN relaxation, 2 runs (14 atoms): 17 s (135 k-points, 6 steps) and 24 s (288 k-points, 4 steps) on 16 vCPUs (AMD EPYC).", "r²SCAN single point with band energies (14 atoms, 135 k-points, bands at 148 k-points): 35 s on 16 vCPUs (AMD EPYC).", "Together these used 31 vCPU-minutes."]}}